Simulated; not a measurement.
{"formula": "Sr6Mn3RuO14", "space_group": "Amm2", "property": "magnetic ground state among collinear orders", "method": {"name": "r²SCAN+U (U = 1.7 eV on Mn)", "program": "dft", "known_error": "On oxides and halides with a U in our tests, it told rightly whether a magnet has a net moment or is an antiferromagnet in 158 of 184, missed measured ordered moments by 0.3 μB on average, and gave an order to 10 of 11 that really have none. Its competing phases and elements may have used one too. Put on one zero, their energies agreed within 0.13 meV per atom in nine of ten, but about one magnetic run in fifty ended in another state."}, "notes": ["The moments are spins alone, and a site's is that within a sphere whose radius is about 0.4 of its atom's shortest bond. That holds only a third to three quarters of a 4d or 5d ion's spin.", "A label such as Mn1 counts that element's sites, in the structure's order."], "caution": "Some of these results are doubtful; see the notes after them.", "structure": {"cell": {"a": 5.472, "b": 5.472, "c": 20.106}, "sites": [["Sr", "2a", 0, 0, 0], ["Sr", "2a", 0, 0, 0.1779], ["Sr", "2a", 0, 0, 0.3677], ["Sr", "2b", 0.5, 0, 0.5012], ["Sr", "2b", 0.5, 0, 0.6781], ["Sr", "2b", 0.5, 0, 0.8674], ["Mn", "2a", 0, 0, 0.5847], ["Mn", "2a", 0, 0, 0.7786], ["Mn", "2b", 0.5, 0, 0.0831], ["Ru", "2b", 0.5, 0, 0.2782], ["O", "2a", 0, 0, 0.4896], ["O", "2a", 0, 0, 0.6833], ["O", "2a", 0, 0, 0.8745], ["O", "2b", 0.5, 0, 0.1818], ["O", "2b", 0.5, 0, 0.3766], ["O", "2b", 0.5, 0, 0.9896], ["O", "8f", 0.2501, 0.25, 0.7789], ["O", "8f", 0.25, 0.2499, 0.0867]], "relaxed_in": "r²SCAN+U (U = 1.7 eV on Mn)", "starting_structure": "a guess, made by putting other elements into another crystal's structure, and relaxing or resizing it with learned potentials"}, "values": {"magnetic_order": "antiferromagnetic", "kind_of_order_is_decided_in_this_method": false, "net_moment_μB_per_formula_unit": 0.0, "site_moments_μB": {"Mn1": [2.9, -2.9], "Mn2": [2.93, -2.93], "Mn3": [2.86, -2.86], "Ru": [1.42, -1.42], "O1": [0.04, -0.04], "O3": [0.06, -0.06], "O4": [0.16, -0.16], "O5": [0.1, -0.1], "O7": [0.13, -0.13]}, "list_of_orders": [{"order": "Mn opposed to Ru (spins opposed in none of the Mn1–Mn3 pairs at 3.87 Å, all of the Mn2–Ru pairs at 3.87 Å, none of the Mn1–Mn2 pairs at 3.90 Å, all of the Mn3–Ru pairs at 3.94 Å and none of the Mn2–Mn3 pairs at 6.69 Å)", "energy_meV_per_magnetic_atom": -33}, {"order": "the ground state's order (spins opposed in none of the Mn1–Mn3 pairs at 3.87 Å, all of the Mn2–Ru pairs at 3.87 Å, none of the Mn1–Mn2 pairs at 3.90 Å, all of the Mn3–Ru pairs at 3.94 Å and all of the Mn2–Mn3 pairs at 6.69 Å)", "energy_meV_per_magnetic_atom": -33}, {"order": "spins opposed in none of the Mn1–Mn3 pairs at 3.87 Å, all of the Mn2–Ru pairs at 3.87 Å, all of the Mn1–Mn2 pairs at 3.90 Å, none of the Mn3–Ru pairs at 3.94 Å and none of the Mn2–Mn3 pairs at 6.69 Å", "energy_meV_per_magnetic_atom": -25}, {"order": "parallel spins", "energy_meV_per_magnetic_atom": 0}, {"order": "spins opposed in all of the Mn1–Mn3 pairs at 3.87 Å, all of the Mn2–Ru pairs at 3.87 Å, all of the Mn1–Mn2 pairs at 3.90 Å, all of the Mn3–Ru pairs at 3.94 Å and all of the Mn2–Mn3 pairs at 6.69 Å", "energy_meV_per_magnetic_atom": 49}]}, "ground_state": {"method": "r²SCAN+U", "program": "dft", "energy_above_hull_meV_per_atom": 4}, "notes_on_the_results": {"notes": ["By their coarse meshes of k-points, the list's energies can be several meV off.", "The magnetic order is undecided, since the lowest states are too close to rank with confidence. One of them has a net moment of 7.0 μB per formula unit, and the values are for another. Spins are opposed in all of the Mn2–Ru pairs at 3.87 Å and in none of the Mn1–Mn2 pairs at 3.90 Å. The pairs that O bridges at over 140° are Mn–O–Mn at 3.87 Å (177°) and 3.90 Å (180°), all parallel; and Mn–O–Ru at 3.87 Å (179°) and 3.92 Å (180°), all opposed.", "This is the lowest state found from 37 collinear starts. The list's distances and energies, per Mn or Ru atom, are from rougher runs with fewer k-points, on the structure relaxed from parallel spins. With the two compared states relaxed and with the full k-points, this state lies 36 meV per Mn or Ru atom below parallel spins. The list leaves out further states, from −24 up.", "The electrons with a U may settle in several states, and this is the lowest that a search found in this cell.", "The crystal comes out as a metal with its U, which suits insulators: a U favours moments, and an order of charges or orbitals that would open a gap can be missed.", "The ground state leaves out spin–orbit coupling, which is strong on Ru, and can change or remove the moments, and with them the order and any gap."]}}